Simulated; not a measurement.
{"formula": "Sc4Ni2CuAg", "space_group": "R-3m", "property": "Bader charges", "method": {"name": "r²SCAN, with Bader's analysis of the density", "program": "our DFT code", "known_error": "In our tests on over 100 crystals, our DFT code's and VASP's mean charges of an element differed by 0.01 e in the median, and by about 0.3 e at most, in perchlorates, where our DFT code's match a calculation with all the electrons."}, "notes": ["A Bader charge is not an oxidation state: in a salt it's usually smaller, and in an alloy it also counts how the atoms share the space.", "Our own script averages the atoms' charges, and gives any maximum of the density on a bond between two like atoms of a non-metal or metalloid to those atoms.", "Electrons between the atoms, as in an electride, count as an atom's unless the density has a maximum there."], "structure": {"cell": {"a": 4.577, "c": 22.465}, "sites": [["Sc", "6c", 0, 0, 0.1212], ["Sc", "6c", 0, 0, 0.3717], ["Ni", "6c", 0, 0, 0.2502], ["Cu", "3a", 0, 0, 0], ["Ag", "3b", 0, 0, 0.5]], "relaxed_in": "r²SCAN", "starting_structure": "a calculated one from the Alexandria database"}, "values": {"mean_charges_e": {"Sc": 1.5, "Ni": -1.57, "Cu": -1.41, "Ag": -1.45}, "mean_basin_volumes_Å3": {"Sc": 11.3, "Ni": 22.3, "Cu": 21.2, "Ag": 24.7}}, "ground_state": {"method": "r²SCAN", "program": "our DFT code", "energy_above_hull_meV_per_atom": 32, "magnetic_order": "none"}, "run_times": {"this_property": ["Our DFT code, r²SCAN single point with Bader charges (8 atoms, 864 k-points): 33 s on 4 vCPUs (AMD EPYC)."]}}